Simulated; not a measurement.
{"material": "amorphous SiO₂/largely crystalline HfO₂ with an oxide layer of 75% Zr and 25% B", "family": "dipole layers between amorphous silica and largely crystalline hafnia", "design": {"dopant": "B", "codopant": "Zr", "share": 75}, "added_cations_1e14_per_cm2": {"B": 1.81, "Zr": 5.44}, "method": "Learned potentials made this structure. NEP89 quenched the two films, and PET-MAD relaxed them, and then, with every mass set to 25 u, melted the middle of the stack at 5000 K, held it at 3200 K for 4.5 ps, cooled it to 1400 K in 9 ps and then to 100 K, and relaxed it. r²SCAN at 500 eV (PAW, Γ point, dipole correction) then relaxed it for up to 12 steps, towards 0.12 eV/Å. Atoms tagged 0 stayed where the potentials put them, and those tagged 2 moved as one body. The undoped stacks' and crystalline oxides' values were calculated beforehand in the DFT code, with the same PAW files. A threshold shift is the vacuum step of a blank, which is the same stack with a layer of HfO₂, less this stack's.", "check_against_measurements": "This method missed its check: for six elements, differences between mean shifts were 0.32 V off, where 0.25 was allowed and predicting no change gives 0.44. That supports a large change's direction, and not its size. The other quantities are unchecked. No measured shift was compared for B. No measured shift was compared for Zr.", "limits": "There is no silicon channel, gate metal or fixed charge, and the layer was put at the interface by hand. The potentials have no explicit long-range electrostatics. PET-MAD's energies favour large dipoles more than r²SCAN's do, so it probably exaggerates differences between layers. The slab's free faces can set its gap. The melt's height is fixed by an assumed volume for each oxide, which the added thickness mostly repeats.", "note": "This is one small glass. Its step scatters from glass to glass by 0.6 to 1.2 V, depending on the layer, so only the mean of many is a prediction. A state's shares are as the DFT code divides it among the atoms, and another division would give other shares.", "zero_of_the_shifts": "The blank only adds HfO₂ to HfO₂, which should shift nothing, yet its vacuum step lies 0.26 ± 0.05 V from that of the stack with no layer, for an unknown cause. So the zero of these shifts is unsure by about that much, and those from the blank were mostly more negative than the measured ones. This layer's mean shift is negative from the blank and positive from the stack with no layer, so the calculation doesn't show which way it moves a threshold.", "threshold_shift_of_all_cells_V": {"mean": -0.106, "standard_error": 0.074, "cells": 128, "mean_from_the_stack_with_no_layer": 0.158}, "r2SCAN": {"vacuum_step_hafnia_less_silica_eV": -0.817, "slab_gap_eV": 4.111, "highest_filled_state_shares": {"O": 0.95, "Si": 0.0, "Hf": 0.05, "Zr": 0.0, "B": 0.0}, "lowest_empty_state_shares": {"O": 0.36, "Si": 0.0, "Hf": 0.32, "Zr": 0.31, "B": 0.01}, "threshold_shift_V": -0.878, "largest_force_left_eV_per_angstrom": 0.101, "dopants": {"B": {"effective_coordination_number": 2.98, "oxygen_bond_angstrom": 1.367, "share_of_its_oxygens_on_Si": 0.17, "share_of_its_oxygens_on_Hf": 0.5}, "Zr": {"effective_coordination_number": 4.57, "oxygen_bond_angstrom": 2.044, "share_of_its_oxygens_on_Si": 0.33, "share_of_its_oxygens_on_Hf": 0.54}}, "Si_O_Si_bridges": 44, "oxygens_on_one_Si": 8, "O_O_bonds": 0}, "structure_from_the_learned_potentials": {"cell_angstrom": [10.5, 10.5, 29.0], "elements": "O O O O O Si Si O O O O O O O Si O O Si O O O Si Si Si Si O O Si O O O Si O Si O O O O O O O Si O O O Si O Si O O Si Si O O Si O Si O O Si Si O O O Si O Si O O Si O Si O O O O Hf Hf O Hf Hf O O O O O O O O Hf O O Hf Hf O Hf O Hf Hf O O O Hf O Hf Hf O Hf O Hf O O O O Hf O Hf Hf O Hf O Hf O Hf O O O O O O O O O O O O O O O Hf Hf Hf O O O O O O Zr Zr Zr Zr Zr O O O O O O B B O Zr O O O O", "tags": "00010000110000011110000101110100111110010010011010111110110100111001111021121221221111122221212221111121122211212212122211121112221211222121211211111111111111111111111", "positions_angstrom": [[8.595, 2.858, 5.213], [7.49, 2.323, 7.523], [4.572, 2.184, 7.807], [4.46, 6.555, 12.035], [8.938, 7.068, 8.464], [7.246, 3.088, 6.114], [4.482, 1.883, 6.218], [7.182, 4.684, 6.397], [7.978, 3.137, 11.734], [4.763, 0.18, 9.48], [0.291, 10.341, 7.877], [3.583, 8.041, 5.761], [9.866, 8.601, 6.171], [5.073, 6.066, 6.325], [10.054, 2.414, 5.815], [7.884, 5.749, 10.682], [1.998, 5.622, 12.053], [4.66, 1.803, 9.372], [3.263, 2.282, 10.051], [5.875, 2.416, 5.534], [7.478, 7.368, 6.363], [3.532, 6.531, 6.365], [8.811, 2.454, 8.445], [4.376, 8.165, 12.04], [6.568, 6.095, 6.9], [8.812, 3.77, 9.351], [2.247, 10.426, 10.224], [3.238, 9.19, 14.795], [2.935, 6.519, 7.886], [3.451, 5.04, 9.972], [10.207, 0.818, 5.477], [3.209, 9.513, 6.349], [10.065, 4.729, 11.563], [10.08, 8.866, 11.75], [1.047, 1.754, 11.676], [3.403, 1.114, 12.418], [8.987, 1.15, 9.354], [2.65, 5.409, 5.551], [6.499, 6.269, 8.521], [5.904, 2.374, 10.276], [4.184, 0.282, 5.973], [2.167, 3.931, 6.092], [0.994, 5.76, 9.604], [8.343, 9.506, 7.99], [10.048, 2.59, 7.425], [7.66, 6.842, 9.506], [4.15, 4.062, 12.419], [9.527, 10.202, 8.887], [0.072, 7.343, 11.586], [0.786, 3.398, 5.389], [3.534, 5.288, 11.597], [2.461, 1.304, 11.082], [9.942, 9.46, 10.258], [3.844, 8.462, 10.515], [0.66, 5.881, 11.202], [2.064, 4.099, 7.727], [3.484, 9.665, 9.499], [2.487, 0.132, 14.914], [1.741, 9.798, 5.753], [8.682, 4.338, 10.839], [8.673, 8.107, 7.195], [3.147, 9.31, 7.951], [0.288, 9.697, 12.947], [5.824, 8.862, 12.274], [7.167, 9.246, 11.508], [3.262, 2.797, 5.688], [2.335, 5.307, 8.798], [7.274, 8.262, 10.211], [7.244, 0.366, 11.31], [6.794, 1.921, 11.565], [8.518, 8.901, 12.418], [0.245, 10.005, 6.287], [3.901, 2.649, 23.72], [3.04, 2.452, 18.461], [5.516, 7.389, 14.842], [1.46, 2.648, 23.781], [6.202, 0.942, 19.641], [2.609, 4.398, 23.355], [9.109, 7.898, 21.766], [3.475, 0.874, 16.925], [0.021, 6.147, 22.256], [9.15, 9.653, 23.717], [5.212, 2.711, 20.141], [7.809, 6.13, 19.872], [10.297, 5.978, 20.186], [9.603, 7.414, 18.032], [7.815, 10.174, 19.4], [9.149, 2.652, 23.719], [6.708, 2.65, 23.774], [2.608, 0.898, 23.354], [6.389, 0.9, 21.956], [4.916, 6.023, 19.956], [7.855, 4.4, 23.348], [1.096, 3.037, 18.312], [1.46, 9.646, 23.779], [0.022, 2.65, 22.251], [9.112, 0.906, 21.763], [9.385, 0.857, 19.687], [6.122, 2.97, 16.818], [3.382, 9.855, 18.174], [6.86, 8.105, 18.45], [7.211, 6.438, 16.536], [2.608, 7.897, 23.357], [10.455, 0.001, 15.854], [8.607, 8.123, 19.606], [5.271, 6.15, 22.246], [6.385, 4.4, 21.957], [7.856, 7.899, 23.349], [4.497, 2.156, 15.709], [8.088, 2.945, 14.227], [3.861, 0.9, 21.769], [2.296, 8.043, 15.491], [6.709, 6.15, 23.772], [3.902, 9.652, 23.726], [6.369, 6.076, 18.465], [3.86, 7.904, 21.77], [4.025, 8.304, 19.182], [7.858, 0.9, 23.346], [1.137, 0.899, 21.965], [0.024, 9.648, 22.25], [2.234, 7.593, 19.252], [8.799, 4.309, 19.606], [5.525, 1.228, 17.805], [5.271, 2.65, 22.248], [4.888, 4.585, 17.666], [7.342, 4.248, 18.145], [0.03, 2.721, 20.026], [1.135, 4.4, 21.969], [1.462, 6.147, 23.787], [3.904, 6.15, 23.723], [10.181, 9.544, 20.108], [6.71, 9.651, 23.774], [9.477, 7.596, 14.974], [5.22, 9.73, 20.154], [9.106, 4.406, 21.764], [3.858, 4.404, 21.767], [9.15, 6.149, 23.728], [7.902, 2.288, 19.738], [1.137, 7.894, 21.968], [0.872, 6.411, 18.596], [5.27, 9.651, 22.251], [3.954, 4.159, 19.501], [5.924, 4.156, 15.081], [6.387, 7.901, 21.958], [4.727, 7.238, 17.481], [10.104, 1.328, 17.853], [7.667, 2.203, 15.94], [3.466, 8.744, 13.246], [4.905, 5.778, 15.716], [4.107, 2.559, 13.701], [9.227, 6.057, 16.159], [6.204, 8.511, 16.321], [9.273, 9.468, 14.598], [2.976, 5.753, 15.354], [10.104, 4.503, 17.951], [2.076, 4.733, 18.956], [7.527, 9.66, 15.408], [4.509, 9.64, 15.768], [2.188, 2.804, 14.145], [0.306, 0.932, 16.742], [2.074, 6.705, 15.731], [1.468, 1.696, 16.665], [1.07, 1.301, 13.652], [8.964, 4.587, 14.872], [6.268, 2.072, 13.093], [9.57, 1.681, 13.888], [0.965, 6.308, 16.461]]}, "structure_after_r2SCAN": {"cell_angstrom": [10.5, 10.5, 29.0], "elements": "O O O O O Si Si O O O O O O O Si O O Si O O O Si Si Si Si O O Si O O O Si O Si O O O O O O O Si O O O Si O Si O O Si Si O O Si O Si O O Si Si O O O Si O Si O O Si O Si O O O O Hf Hf O Hf Hf O O O O O O O O Hf O O Hf Hf O Hf O Hf Hf O O O Hf O Hf Hf O Hf O Hf O O O O Hf O Hf Hf O Hf O Hf O Hf O O O O O O O O O O O O O O O Hf Hf Hf O O O O O O Zr Zr Zr Zr Zr O O O O O O B B O Zr O O O O", "tags": "00010000110000011110000101110100111110010010011010111110110100111001111021121221221111122221212221111121122211212212122211121112221211222121211211111111111111111111111", "positions_angstrom": [[8.595, 2.858, 5.213], [7.49, 2.323, 7.523], [4.572, 2.184, 7.807], [4.5, 6.426, 11.922], [8.938, 7.068, 8.464], [7.246, 3.088, 6.114], [4.482, 1.883, 6.218], [7.182, 4.684, 6.397], [7.887, 3.056, 11.656], [4.714, 0.147, 9.493], [0.291, 10.341, 7.877], [3.583, 8.041, 5.761], [9.866, 8.601, 6.171], [5.073, 6.066, 6.325], [10.054, 2.414, 5.815], [7.88, 5.732, 10.69], [1.969, 5.63, 12.004], [4.537, 1.761, 9.356], [3.089, 2.152, 9.985], [5.875, 2.416, 5.534], [7.478, 7.368, 6.363], [3.532, 6.531, 6.365], [8.811, 2.454, 8.445], [4.331, 8.026, 11.938], [6.568, 6.095, 6.9], [8.766, 3.781, 9.326], [2.199, 10.237, 10.226], [2.918, 8.827, 14.594], [2.935, 6.519, 7.886], [3.428, 4.947, 9.948], [10.207, 0.818, 5.477], [3.209, 9.513, 6.349], [10.055, 4.624, 11.52], [9.981, 8.762, 11.69], [0.949, 1.485, 11.683], [3.453, 0.948, 12.272], [9.006, 1.156, 9.36], [2.65, 5.409, 5.551], [6.499, 6.269, 8.521], [5.771, 2.382, 10.233], [4.184, 0.282, 5.973], [2.167, 3.931, 6.092], [0.978, 5.744, 9.574], [8.343, 9.506, 7.99], [10.048, 2.59, 7.425], [7.661, 6.81, 9.496], [4.016, 3.97, 12.412], [9.527, 10.202, 8.887], [-0.072, 7.235, 11.516], [0.786, 3.398, 5.389], [3.492, 5.207, 11.564], [2.378, 1.128, 11.059], [9.908, 9.414, 10.231], [3.886, 8.319, 10.393], [0.614, 5.815, 11.163], [2.064, 4.099, 7.727], [3.478, 9.583, 9.491], [2.171, -0.23, 14.763], [1.741, 9.798, 5.753], [8.634, 4.291, 10.835], [8.673, 8.107, 7.195], [3.147, 9.31, 7.951], [0.153, 9.496, 12.944], [5.726, 8.82, 12.223], [7.043, 9.206, 11.404], [3.262, 2.797, 5.688], [2.335, 5.307, 8.798], [7.182, 8.227, 10.129], [7.154, 0.306, 11.147], [6.703, 1.854, 11.441], [8.387, 8.825, 12.3], [0.245, 10.005, 6.287], [3.368, 2.171, 23.458], [2.535, 1.994, 18.193], [5.124, 7.006, 14.624], [0.926, 2.17, 23.519], [5.731, 0.469, 19.426], [2.076, 3.919, 23.093], [8.576, 7.419, 21.504], [3.056, 0.471, 16.718], [-0.513, 5.669, 21.994], [8.617, 9.174, 23.454], [4.703, 2.239, 19.878], [7.33, 5.694, 19.653], [9.814, 5.514, 19.909], [9.137, 6.959, 17.784], [7.34, 9.709, 19.161], [8.616, 2.174, 23.457], [6.175, 2.172, 23.512], [2.075, 0.419, 23.092], [5.856, 0.422, 21.693], [4.426, 5.563, 19.715], [7.322, 3.921, 23.086], [0.597, 2.609, 18.039], [0.926, 9.168, 23.517], [-0.511, 2.171, 21.988], [8.578, 0.428, 21.501], [8.901, 0.398, 19.442], [5.714, 2.53, 16.677], [2.87, 9.416, 17.906], [6.411, 7.66, 18.199], [6.759, 6.012, 16.302], [2.075, 7.418, 23.094], [10.156, -0.6, 15.814], [8.137, 7.672, 19.367], [4.737, 5.672, 21.984], [5.852, 3.922, 21.695], [7.322, 7.42, 23.086], [4.169, 1.69, 15.534], [7.814, 2.562, 14.172], [3.328, 0.422, 21.507], [1.917, 7.675, 15.172], [6.176, 5.672, 23.51], [3.369, 9.174, 23.464], [5.908, 5.637, 18.252], [3.327, 7.425, 21.507], [3.531, 7.87, 18.908], [7.325, 0.422, 23.084], [0.604, 0.42, 21.703], [-0.509, 9.169, 21.988], [1.75, 7.147, 18.998], [8.348, 3.881, 19.358], [5.078, 0.757, 17.596], [4.738, 2.171, 21.985], [4.444, 4.136, 17.452], [6.899, 3.844, 17.925], [-0.486, 2.299, 19.766], [0.602, 3.922, 21.707], [0.928, 5.669, 23.525], [3.371, 5.672, 23.461], [9.688, 9.075, 19.852], [6.176, 9.172, 23.512], [9.078, 7.215, 14.69], [4.728, 9.254, 19.887], [8.573, 3.927, 21.502], [3.324, 3.925, 21.504], [8.617, 5.671, 23.466], [7.409, 1.816, 19.441], [0.604, 7.416, 21.705], [0.424, 5.954, 18.333], [4.737, 9.172, 21.989], [3.471, 3.712, 19.259], [5.504, 3.711, 14.927], [5.853, 7.422, 21.695], [4.286, 6.81, 17.234], [9.771, 0.849, 17.676], [7.34, 1.84, 15.876], [3.266, 8.523, 13.042], [4.509, 5.394, 15.498], [3.966, 2.376, 13.61], [8.802, 5.732, 15.93], [5.84, 8.102, 16.119], [8.938, 9.115, 14.467], [2.589, 5.396, 15.105], [9.655, 4.076, 17.666], [1.607, 4.283, 18.704], [7.197, 9.286, 15.295], [4.162, 9.228, 15.604], [2.038, 2.535, 13.996], [-0.072, 0.474, 16.542], [1.684, 6.349, 15.468], [0.96, 1.373, 16.278], [0.83, 1.05, 13.651], [8.629, 4.255, 14.659], [6.156, 1.883, 12.965], [9.308, 1.308, 13.89], [0.571, 5.971, 16.208]]}, "run_times": ["melt and quench of 2 cells with the learned potential PET-MAD, 64 runs (167 atoms): 2,121 to 6,222 s each on 4 vCPUs (AMD EPYC, Intel Xeon).", "r²SCAN relaxation, 128 runs (167 atoms): 126 to 1,137 s each on 16 vCPUs (AMD EPYC, Intel Xeon).", "HSE06 single point, 4 runs (167 atoms): 639 to 1,405 s each on 16 vCPUs (AMD EPYC, Intel Xeon)."]}